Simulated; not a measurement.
{"formula": "As2Se3", "space_group": "C2/m", "property": "a dopant's or impurity's charge states, levels and formation energy", "of": {"defect": "interstitial Mg"}, "series": ["Guests between the atoms in As2Se3 (C2/m)", "Mg between the atoms in different crystals"], "results": {"r²SCAN+rVV10": {"method": {"name": "r²SCAN+rVV10 supercell at one k-point, searched from several starting structures in PBEsol, with more supplied afterwards, corrected for its size, and set against HSE06's band edges, with the energies of the states that are stable or nearly so from a larger supercell of 100 atoms at four k-points", "program": "VASP 6.6.1 for the supercells and the alignment of the band edges, and our DFT code for the host's permittivities, gap in HSE06 and competing phases, with our own scripts for the search, the relaxations and the size correction", "known_error": "As it's run here, against 10 measured levels of interstitials (all in Si or Ge), this method was 0.08 eV off on average, or 7% of the gap (18% at worst), where guessing mid-gap is 27% off. Any that it didn't find in the gap (2) count as at its edge. That passed our mark. For impurities of all sorts it missed our pass mark in Ge, since it lacked over a fifth of the levels and it often mistook the change from one guest to another: 29 levels were 24% of the gap off on average, and mostly too high. The tests of the method as it's run here weren't blind: the calculation, and our rules for which values count, were refined after results on those cases had been seen, though nothing was fitted to them. Formation energies were checked only for 8 interstitial 3d metals in Si, and were 0.43 eV (16%) from measured ones on average, and mostly too low.", "formation_energies": "They are VASP's, all raised by 0.01 eV, which is our DFT code's difference from it on single points at a charge of +2, each with its own elements. That is because VASP's PAW files here are lighter."}, "values": {"host_band_gap_in_HSE06_eV": 1.06, "stable_charges": [2], "further_charges_may_be_stable": true, "transition_levels": [], "formation_energy_with_fermi_level_at_valence_band_top_eV": {"+2": 0.12}, "formation_energy_with_fermi_level_in_mid_gap_eV": 1.18, "growth_for_these_energies": {"favours_the_defect": "most", "chemical_potentials_from_elements_at_0_K_eV": {"Mg": -2.74}, "in_equilibrium_with": ["elemental As", "solid MgSe from the Materials Project"]}}, "bader_charges": {"method": "Bader's partition of r²SCAN+rVV10's density in our DFT code, on VASP's structures and spins, in units of e. They are usually much smaller than formal charges.", "by_the_cell's_charge": {"+2": {"guest": 1.66, "nearest_neighbours": [{"element": "As", "count": 2, "mean_charge": 0.62, "in_the_perfect_crystal": 0.66}, {"element": "Se", "count": 6, "mean_charge": -0.59, "in_the_perfect_crystal": -0.39}]}, "−2": {"guest": 1.66, "nearest_neighbours": [{"element": "Se", "count": 6, "mean_charge": -0.67, "in_the_perfect_crystal": -0.4}]}}}, "second_code": {"method": "Our DFT code repeated the stable states in r²SCAN+rVV10 as single points on VASP's structures and spins, with its own PAW files and its own energies of the elements. It then searched each for a lower electronic state, with the spin free and the atoms held. The structures, the band edges, any change in a larger supercell and any hydrogen-like estimate are taken from the first calculation, so those aren't checked.", "formation_energy_from_the_elements_in_mid_gap": {"VASP_eV": -1.57, "dft_eV": -1.56, "difference_as_percent": 0.4}, "search_by_charge": {"+2": "It found no state more than 0.05 eV lower.", "−2": "It found no state more than 0.05 eV lower."}}}, "HSE06": {"method": {"name": "HSE06 supercell at one k-point, with the atoms relaxed from where r²SCAN+rVV10 left them after a search in PBEsol, and from the structures that were supplied afterwards, and corrected for its size, with r²SCAN+rVV10's changes of energy in a larger supercell of 100 atoms at four k-points", "program": "Our DFT code, after the semilocal runs in VASP 6.6.1, with our own scripts for the search, the relaxations and the size correction", "known_error": "As it's run here, against 9 measured levels of interstitials (all in Si or Ge), this method was 0.13 eV off on average, or 12% of the gap (28% at worst), where guessing mid-gap is 26% off. Any that it didn't find in the gap (2) count as at its edge. That missed our pass mark, since it lacked over a fifth of the levels. It gave no value for 1 more. For impurities of all sorts it missed our pass mark in Ge, since it lacked over a fifth of the levels and it often mistook the change from one guest to another: 30 levels were 24% of the gap off on average, and mostly too high. The tests of the method as it's run here weren't blind: the calculation, and our rules for which values count, were refined after results on those cases had been seen, though nothing was fitted to them."}, "values": {"host_band_gap_eV": 1.02, "stable_charges": [2], "further_charges_may_be_stable": true, "transition_levels": []}}, "DD-RSH-CAM": {"method": {"name": "DD-RSH-CAM supercell at one k-point, with the atoms relaxed from where r²SCAN+rVV10 left them after a search in PBEsol, and from the structures that were supplied afterwards, and corrected for its size, with r²SCAN+rVV10's changes of energy in a larger supercell of 100 atoms at four k-points", "program": "Our DFT code, after the semilocal runs in VASP 6.6.1, with our own scripts for the search, the relaxations and the size correction", "known_error": "As it's run here, against 9 measured levels of interstitials (all in Si or Ge), this method was 0.23 eV off on average, or 20% of the gap (54% at worst), and mostly too high, where guessing mid-gap is 26% off. Any that it didn't find in the gap (2) count as at its edge. That missed our pass mark, since it lacked over a fifth of the levels. It gave no value for 1 more. For impurities of all sorts it missed our pass mark in Ge, since it lacked over a fifth of the levels and it often mistook the change from one guest to another: 30 levels were 23% of the gap off on average, and mostly too high. The tests of the method as it's run here weren't blind: the calculation, and our rules for which values count, were refined after results on those cases had been seen, though nothing was fitted to them."}, "values": {"host_band_gap_eV": 0.94, "stable_charges": [2], "further_charges_may_be_stable": true, "transition_levels": []}}}, "agreement": "The functionals r²SCAN+rVV10, HSE06 and DD-RSH-CAM agree that this defect can turn positive (a donor level), and that it is stable at a charge of +2. A level counts here however deep it is, and needn't dope the crystal. Further charges may be stable in each. These results aren't independent: they share the structures that were supplied, the hybrids otherwise start from r²SCAN+rVV10's structures and spins, or from each other's, and try no other charge, and r²SCAN+rVV10 takes HSE06's band edges.", "formation_energy_from_the_elements_in_mid_gap": {"about": "The guest comes from its element at 0 K, and any atom that it replaces returns to its own, so no compound limits their chemical potentials. The Fermi level is in the middle of HSE06's gap, and each method has its own lowest charge there. The elements have r²SCAN's structures and magnetic orders in each method, but for weak moments and moves worth under 0.05 eV, and any change that r²SCAN found in a larger supercell is added in each. Unless it's noted otherwise, the r²SCAN and rev-vdW-DF2 values are VASP's, shifted by our DFT code's difference from it on single points in r²SCAN. The HSE06 value comes from the same code and supercells as its levels, with no dispersion forces. The rev-vdW-DF2 value comes from single points in VASP on r²SCAN's structures and spins, at each charge within 0.5 eV of the lowest in r²SCAN. HSE06's and rev-vdW-DF2's formation energies haven't been checked against measurements.", "r²SCAN+rVV10": {"program": "VASP, shifted towards our DFT code", "charge": 2, "energy_eV": -1.56}, "HSE06": {"program": "our DFT code", "charge": 2, "energy_eV": -1.53, "by_charge_with_fermi_level_at_valence_band_top_eV": {"+2": -2.56}}, "rev-vdW-DF2": {"program": "VASP, shifted towards our DFT code", "charge": 2, "energy_eV": -1.49}, "agreement": {"on_the_sign": "they agree", "spread_eV": 0.07, "spread_as_percent_of_the_mean_size": 5}}, "explaining_quantities": {"about": "These are for the first supercell, and the charges that came out stable, except those whose energy is only an estimate. Each functional relaxes from the last one's structure, and stops once it's predicted to gain under 8 meV more (16 in r²SCAN, after its first step), so distances may be a few hundredths of an Å off its own minimum, or still the last one's. One k-point can split bonds that should be equal, by as much as 6% for a soft centre in a narrow gap, and so a splitting of that size doesn't show a real distortion. A guest's move off its site may be false too. Orbitals are Kohn–Sham ones at the supercell's one k-point, which misses the band edges, and count from that functional's own valence-band top with no correction for the cell's charge, so they aren't transition levels. The nearest atoms needn't all be bonded.", "host_band_edges_on_r²SCAN+rVV10's_structure_with_the_mean_potentials_aligned": {"r²SCAN+rVV10": {"valence_band_top_eV": 0.0, "conduction_band_bottom_eV": 0.74}, "HSE06": {"valence_band_top_eV": -0.15, "conduction_band_bottom_eV": 0.91}}, "host_static_permittivity_in_r²SCAN_principal_values": [13.2, 77.5, 100.7], "r²SCAN+rVV10": {"moments_and_shares": "within VASP's atomic spheres", "by_charge": {"+2": {"nearest_atoms_Å": {"Se": [2.67, 2.67, 2.67, 2.67, 2.77, 2.78], "As": [3.21, 3.22]}, "largest_move_of_a_host_atom_Å": 0.23, "the_cell's_moment_μB": 0, "highest_filled_orbital": {"eV": -0.11, "percent_on_the_guest": 0}, "lowest_empty_orbital": {"eV": 1.01, "percent_on_the_guest": 0}}, "-2": {"is_settled": false, "nearest_atoms_Å": {"Se": [2.56, 2.63, 2.71, 2.74, 2.78, 2.82]}, "largest_move_of_a_host_atom_Å": 4.67, "the_cell's_moment_μB": 0, "highest_filled_orbital": {"eV": -0.02, "percent_on_the_guest": 0}, "lowest_empty_orbital": {"eV": 1.27, "percent_on_the_guest": 0}}}}, "HSE06": {"moments_and_shares": "Hirshfeld's and Voronoi's, in our DFT code", "by_charge": {"+2": {"nearest_atoms_Å": {"Se": [2.68, 2.68, 2.68, 2.69, 2.77, 2.77], "As": [3.22, 3.23]}, "largest_move_of_a_host_atom_Å": 0.22, "the_cell's_moment_μB": 0, "highest_filled_orbital": {"eV": -0.15, "percent_on_the_guest": 0}, "lowest_empty_orbital": {"eV": 1.34, "percent_on_the_guest": 1}}, "-2": {"is_settled": false, "nearest_atoms_Å": {"Se": [2.57, 2.64, 2.7, 2.73, 2.75, 2.8]}, "largest_move_of_a_host_atom_Å": 4.69, "the_cell's_moment_μB": 0, "highest_filled_orbital": {"eV": -0.09, "percent_on_the_guest": 1}, "lowest_empty_orbital": {"eV": 1.62, "percent_on_the_guest": 1}}}}, "DD-RSH-CAM": {"moments_and_shares": "Hirshfeld's and Voronoi's, in our DFT code", "by_charge": {"+2": {"nearest_atoms_Å": {"Se": [2.68, 2.68, 2.68, 2.69, 2.76, 2.76], "As": [3.21, 3.22]}, "largest_move_of_a_host_atom_Å": 0.21, "the_cell's_moment_μB": 0, "highest_filled_orbital": {"eV": -0.13, "percent_on_the_guest": 0}, "lowest_empty_orbital": {"eV": 1.27, "percent_on_the_guest": 1}}, "-2": {"is_settled": false, "nearest_atoms_Å": {"Se": [2.58, 2.65, 2.7, 2.73, 2.77, 2.81]}, "largest_move_of_a_host_atom_Å": 4.69, "the_cell's_moment_μB": 0, "highest_filled_orbital": {"eV": -0.06, "percent_on_the_guest": 1}, "lowest_empty_orbital": {"eV": 1.51, "percent_on_the_guest": 1}}}}}, "structure": {"host": {"relaxed_in": "r²SCAN+rVV10", "relaxed_by": "our DFT code", "cell": {"a": 13.681, "b": 3.733, "c": 9.505, "beta": 94.74}, "sites": [["As", "4i", 0.1153, 0, 0.4327], ["As", "4i", 0.2954, 0, 0.8623], ["Se", "4i", 0.131, 0, 0.966], ["Se", "4i", 0.2728, 0, 0.3345], ["Se", "4i", 0.4666, 0, 0.7111]], "starting_structure": "a measured one from the Crystallography Open Database"}, "defect_in_r²SCAN+rVV10": {"supercell_vectors_Å": [[-0.808, 0.0, 9.471], [6.841, -9.333, 0.016], [6.841, 9.333, 0.016]], "the_16_nearest_atoms_from_the_guest_by_charge_Å": {"+2": [["Se", 1.86, 1.89, -0.32], ["Se", -1.87, -1.89, 0.3], ["Se", 1.86, -1.89, -0.32], ["Se", -1.87, 1.89, 0.3], ["Se", 0.19, 0.0, 2.77], ["Se", -0.21, 0.0, -2.78], ["As", 2.9, 0.0, 1.37], ["As", -2.91, -0.01, -1.38], ["Se", 0.23, 3.71, 2.67], ["Se", 0.23, -3.71, 2.68], ["Se", -0.24, 3.71, -2.69], ["Se", -0.24, -3.72, -2.69], ["As", 1.22, 1.89, 4.05], ["As", 1.23, -1.9, 4.05], ["As", -1.23, 1.89, -4.07], ["As", -1.23, -1.9, -4.07]], "-2, not settled": [["Se", -2.15, -0.06, 1.39], ["Se", 1.74, 0.48, -1.91], ["Se", 1.18, -1.94, 1.47], ["Se", 1.27, 1.73, 1.7], ["Se", -1.27, 1.74, -1.76], ["Se", -1.01, -1.91, -1.81], ["As", -1.08, 1.67, 2.97], ["As", -1.21, -1.88, 2.8], ["As", 3.48, -0.7, -0.59], ["As", 0.43, 3.59, 0.42], ["As", 0.21, -3.81, 0.2], ["As", -3.28, -1.9, -0.94], ["Se", 2.51, -2.38, -2.16], ["As", -3.56, 1.68, -1.1], ["Se", -1.85, 3.56, 1.24], ["As", -1.79, -0.12, -3.9]]}}}, "notes": {"on all the methods": ["Charges from +2 to −2 were calculated, in a supercell of 50 atoms whose images lie 9.5 Å apart. There, at one mean-value k-point, away from Γ, VASP relaxed 51 defect structures with PBEsol, and then, with r²SCAN+rVV10, the best at each charge that the defect held. A relaxation stops, often at its first step in the second functional, once it is predicted to gain under 4 meV more in the first or 8 meV in the second (16 after its first step), and that gain is counted. One that runs out of steps may have up to 50 meV left. The size correction (after Kumagai and Oba) uses a static permittivity of 13 to 101 by axis. Of the structures in PBEsol, 24 began from random places, at charges of +2 and 0. Where PBEsol left other forms near the best there, the lowest few were relaxed in r²SCAN+rVV10 too. Last, three in PBEsol began from the best structure of a nearby charge. That stage, with its finds carried to nearby charges, lowered the first supercell's own state by 0.25 eV at 0. Since the first supercell's size can decide between close structures, two more of them, at a charge of 0, were relaxed in r²SCAN+rVV10 in a larger one too. No clearly lower state came of that. After all that, three more structures were supplied, since other runs of ours suggested a lower state or a further stable charge. At −1 and −2 there were two that we had reached by relaxations, at this charge or others, from a starting structure with the guest in a host atom's place and that atom beside it. At 0 there was one that we had reached by relaxations, at this charge or others, from a structure that our searches by DFT had found for another guest in this crystal. Each was relaxed in r²SCAN+rVV10 in the first supercell and, if it was sound there, in the larger one, which decides. That lowered r²SCAN+rVV10's own state by 0.28 eV at 0. At −2 it gave the only state that the defect holds by itself in r²SCAN+rVV10. At −1 it came to no usable end in r²SCAN+rVV10. This study's search in PBEsol hadn't reached −1 and −2. Each form that we had reached so was also tried in PBEsol at any nearby charge where it seemed promising, and only the best were supplied.", "But for what was supplied, only its likeliest places and some random ones were calculated, so a lower one may have been missed.", "A guest that takes a host atom's site, and leaves that atom between the others, can count as this defect too, but the search often misses such forms. The values aren't compared with those of the two as separate defects, which may cost less.", "At a charge of −2 it has in effect taken one As's site in the first supercell, so the atom without a site is the host's.", "Only the nearest neighbours are listed, so longer bonds may be left out.", "Every value leaves out spin–orbit coupling, which in r²SCAN+rVV10 hardly changes the host's gap.", "The host was relaxed with its symmetry kept. On a coarser k-mesh that both codes took, VASP's gap with the supercell's PAW files differs from our DFT code's in HSE06 by −0.013 eV (−1.2%), and in DD-RSH-CAM by +0.009 eV (+0.9%).", "DD-RSH-CAM's share of exact exchange comes from the electronic permittivity in r²SCAN, and wasn't made self-consistent. Fitted to the screening in the random-phase approximation on r²SCAN's bands, its inverse range is 1.22 Å⁻¹.", "The search can still miss a lower structure. In 91 settled defects of a random sample, twelve further random starting structures at each charge that they held lowered the least energy at some Fermi level by over 0.1 eV in 11, in r²SCAN's first supercell. The median of those falls was 0.4 eV (17% of the gap), and the largest 1.9 eV. Counting unstable charges too, 27 of 424 states fell by over 0.1 eV. This record's values include no such further random structures.", "At a charge of 0, the stage with random starts replaced the search's earlier state, for a gain of under 0.5 eV. That earlier state may not have gone on to any larger supercell or hybrid, where it could be the lower. ", "To scale any error here, 0.1 eV is 9.4% of this crystal's gap in HSE06. The tests and other runs of ours that the methods' notes cite mostly used earlier builds of the programs."], "on r²SCAN+rVV10": ["Aligned by the mean electrostatic potential, HSE06's valence-band top lies 0.15 eV below r²SCAN+rVV10's, and its conduction-band bottom 0.17 eV above r²SCAN+rVV10's, whose gap is 0.74 eV with the supercell's settings. Unless it is said below, a deep level stays put while those edges move, so its depth changes by that edge's shift.", "With r²SCAN+rVV10, VASP also relaxed the states that are stable or nearly so in a larger supercell, of 100 atoms whose images lie 13.7 Å apart, and corrected them likewise. That changed their energies by +0.06 eV at +2, −0.02 eV at +1, +0.18 eV at 0 and +0.29 eV at −2. In that cell they and the perfect crystal were last relaxed with four k-points in place of one, which by itself changed their energies by up to 0.07 eV. The results include those changes, while the structures are the first cell's. Any other charge takes the change of the nearest one that was repeated. Counting from the valence-band top, the first cell alone gave (+2/−2) unsettled at 0.58 eV.", "At a charge of +2, it has 6 Se at 2.67 to 2.78 Å and 2 As at 3.21 Å. At a charge of −2, it has 6 Se at 2.56 to 2.82 Å, and one As atom has moved 4.7 Å away from it.", "At a charge of 0 it or the atoms near it can rearrange, but the best such structure that was found misses being stable by 0.51 eV where it comes nearest: it has 6 Se at 2.65 to 2.86 Å and 1 As at 3.07 Å, and one As atom has moved 2.8 Å away from it.", "From its element at 0 K, whatever else that would form, it costs 2.74 eV less.", "At a charge of −2 the defect has more electrons than its kind usually holds. The extra electrons may be trapped on the host's atoms beside it, and no run shows whether they would be lower if trapped far away. The study stops at a charge of −2, though the defect may have room for more electrons. So a level may be missing, and the formation energy too high where the Fermi level is high.", "These further numbers aren't settled. By r²SCAN+rVV10's own states, at +2, +1, 0 and −2, (+2/−2) lies 0.42 eV below the conduction-band bottom. With a calculated band mass of 0.57 free-electron masses, a hydrogen-like model would bind the hole at a charge of −1 by roughly 0.014 eV.", "A charge more negative than 0 would be unusual for this defect, and isn't counted. Whether a charge more negative than +2 is stable isn't known, since that turns on an energy that this method can't give.", "These numbers aren't settled, and are only for information. With the Fermi level at the valence-band top, the formation energy came out at 1.90 eV at a charge of 0 and 2.68 eV at −2. Counted from the valence-band top, the runs put the level (+2/−2) at 0.64 eV.", "The chemical potentials rest on energies at 0 K in r²SCAN+rVV10, by our DFT code, of the elements, the host and any competing phases, each relaxed within its symmetry and searched for lower magnetic states in small cells. Those phases were picked from lists of known and predicted crystals by earlier calculations and learned potentials' estimates, so one may have been missed. Unmeasured cells that seem to be only the host with a little of the guest weren't counted.", "By these energies, which may misrank them, this crystal lies at least 14 meV per atom above another form of its formula. Competing phases that are at least four fifths that formula were raised by as much for that part of their atoms, or that difference would count many times over."], "on HSE06": ["Our DFT code then relaxed the perfect cell and six of the defect's structures in HSE06, on the same lattice but without dispersion forces. The perfect cell's atoms moved by up to 0.03 Å, which gained 0.09 eV, and the defect's structures were given the same moves beforehand. The valence-band top and the gap of 1.02 eV are HSE06's by our DFT code for the crystal's own cell, whose atoms were relaxed likewise, but on a k-mesh and with its symmetry kept. That narrowed the gap by 0.04 eV.", "The study in r²SCAN has these doubts. A charge more negative than 0 would be unusual for this defect, and isn't counted. Whether a charge more negative than +2 is stable isn't known, since that turns on an energy that this method can't give. The hybrid started only from what was supplied, and from that study's structures, so a level beside a charge of −2 isn't settled here either.", "At each structure's end our DFT code searched for a lower electronic state, with the net spin free. The atoms were held in that search, so it can miss a state that is lower only once they have moved. For the states that count it found none more than 0.03 eV lower.", "Last, this hybrid relaxed the defect straight from each supplied structure. At 0 and −2 that gave the state that counts, whose gain on relaxing is from there. At −1 that came to no usable end.", "With r²SCAN+rVV10, VASP also relaxed the states that are stable or nearly so in a larger supercell, of 100 atoms whose images lie 13.7 Å apart, and corrected them likewise. That changed their energies by +0.06 eV at +2, −0.02 eV at +1, +0.18 eV at 0 and +0.29 eV at −2. In that cell they and the perfect crystal were last relaxed with four k-points in place of one, which by itself changed their energies by up to 0.07 eV. HSE06 wasn't run in that cell, and its energies at those charges are given the same changes. Any other charge takes the change of the nearest one that was repeated.", "As the Fermi level rises through the gap, the defect's charge seems to go from +2 to −2. (+2/−2) isn't settled: at a charge of −1, its hole might trap itself in so polar a crystal, and no distortion that would trap it was calculated. Whatever that state's energy, the charges 0 and −2 cross 0.32 eV above the valence-band top and 0.70 eV below the conduction-band bottom. The charge of +2 may not be stable at all, since the state at a charge of −1 may lie lower.", "Counting from the valence-band top, the study from r²SCAN+rVV10's energies, in HSE06's gap of 1.06 eV on r²SCAN's structure, has (+2/−2) unsettled at 0.64 eV. Not all of that study's levels are settled.", "At a charge of +2, it has 6 Se at 2.68 to 2.77 Å and 2 As at 3.22 Å. At a charge of −2, it has 6 Se at 2.57 to 2.80 Å, and one As atom has moved 4.7 Å away from it.", "At a charge of 0 it can rearrange, but the best such structure that was found misses being stable by 0.60 eV where it comes nearest: it has 6 Se at 2.63 to 2.86 Å and 1 As at 3.10 Å, and one As atom has moved 2.8 Å away from it.", "The defect's own relaxation in HSE06 gained 0.04 eV at +2, 0.09 eV at +1, 0.04 eV at 0 and 0.06 eV at −2.", "At a charge of −2 the defect has more electrons than its kind usually holds. The extra electrons may be trapped on the host's atoms beside it, and no run shows whether they would be lower if trapped far away. The study stops at a charge of −2, though the defect may have room for more electrons. So a level may be missing where the Fermi level is high.", "These further numbers aren't settled. By HSE06's own states, at +2, +1, 0 and −2, (+2/−2) lies 0.40 eV below the conduction-band bottom."], "on DD-RSH-CAM": ["Our DFT code then relaxed the perfect cell and six of the defect's structures in DD-RSH-CAM, on the same lattice but without dispersion forces. The perfect cell's atoms moved by up to 0.02 Å, which gained 0.05 eV, and the defect's structures were given the same moves beforehand. The valence-band top and the gap of 0.94 eV are DD-RSH-CAM's by our DFT code for the crystal's own cell, whose atoms were relaxed likewise, but on a k-mesh and with its symmetry kept. That narrowed the gap by 0.02 eV. DD-RSH-CAM's share of exact exchange falls from 100% at short range to 6% at long range, which is the inverse of the crystal's electronic permittivity, and is half way between at 0.4 Å.", "The study in r²SCAN has these doubts. A charge more negative than 0 would be unusual for this defect, and isn't counted. Whether a charge more negative than +2 is stable isn't known, since that turns on an energy that this method can't give. The hybrid started only from what was supplied, and from that study's structures, so a level beside a charge of −2 isn't settled here either.", "At each structure's end our DFT code searched for a lower electronic state, with the net spin free. The atoms were held in that search, so it can miss a state that is lower only once they have moved. For the states that count it found none more than 0.03 eV lower.", "Last, this hybrid relaxed the defect straight from each supplied structure. At 0 and −2 that gave the state that counts, whose gain on relaxing is from there. At −1 that came to no usable end.", "With r²SCAN+rVV10, VASP also relaxed the states that are stable or nearly so in a larger supercell, of 100 atoms whose images lie 13.7 Å apart, and corrected them likewise. That changed their energies by +0.06 eV at +2, −0.02 eV at +1, +0.18 eV at 0 and +0.29 eV at −2. In that cell they and the perfect crystal were last relaxed with four k-points in place of one, which by itself changed their energies by up to 0.07 eV. DD-RSH-CAM wasn't run in that cell, and its energies at those charges are given the same changes. Any other charge takes the change of the nearest one that was repeated.", "As the Fermi level rises through the gap, the defect's charge seems to go from +2 to −2. (+2/−2) isn't settled: at a charge of −1, its hole might trap itself in so polar a crystal, and no distortion that would trap it was calculated. Whatever that state's energy, the charges 0 and −2 cross 0.36 eV above the valence-band top and 0.58 eV below the conduction-band bottom. The charge of +2 may not be stable at all, since the state at a charge of −1 may lie lower.", "Counting from the valence-band top, the study from r²SCAN+rVV10's energies, in HSE06's gap of 1.1 eV, has (+2/−2) unsettled at 0.64 eV. Not all of that study's levels are settled.", "At a charge of +2, it has 6 Se at 2.68 to 2.76 Å and 2 As at 3.21 Å. At a charge of −2, it has 6 Se at 2.58 to 2.81 Å, and one As atom has moved 4.7 Å away from it.", "At a charge of 0 it can rearrange, but the best such structure that was found misses being stable by 0.49 eV where it comes nearest: it has 6 Se at 2.64 to 2.85 Å and 1 As at 3.09 Å, and one As atom has moved 2.8 Å away from it.", "The defect's own relaxation in DD-RSH-CAM gained 0.02 eV at +2, 0.05 eV at +1, 0.02 eV at 0 and 0.03 eV at −2.", "At a charge of −2 the defect has more electrons than its kind usually holds. The extra electrons may be trapped on the host's atoms beside it, and no run shows whether they would be lower if trapped far away. The study stops at a charge of −2, though the defect may have room for more electrons. So a level may be missing where the Fermi level is high.", "These further numbers aren't settled. By DD-RSH-CAM's own states, at +2, +1, 0 and −2, (+2/−2) lies 0.33 eV below the conduction-band bottom."]}, "run_times": ["HSE06 single point, with a search for lower states, in our DFT code (50 atoms): 214 s on 8 vCPUs (AMD EPYC).", "HSE06 relaxation, with a search for lower states, in our DFT code, 4 runs (50 to 51 atoms): 167 to 1,342 s each on 8 vCPUs (AMD EPYC, Intel Xeon).", "HSE06 band edges of the host in our DFT code (10 atoms): 22 s on 16 vCPUs (AMD EPYC).", "HSE06 relaxation of the host's own cell in our DFT code (10 atoms): 69 s on 8 vCPUs (AMD EPYC).", "HSE06 band edges of the host in our DFT code (10 atoms): 39 s on 8 vCPUs (AMD EPYC).", "DD-RSH-CAM single point, with a search for lower states, in our DFT code (50 atoms): 234 s on 8 vCPUs (AMD EPYC).", "DD-RSH-CAM relaxation, with a search for lower states, in our DFT code, 4 runs (50 to 51 atoms): 208 to 718 s each on 8 vCPUs (AMD EPYC).", "DD-RSH-CAM band edges of the host in our DFT code (10 atoms): 30 s on 16 vCPUs (AMD EPYC).", "DD-RSH-CAM relaxation of the host's own cell in our DFT code (10 atoms): 66 s on 8 vCPUs (AMD EPYC).", "DD-RSH-CAM band edges of the host in our DFT code (10 atoms): 181 s on 8 vCPUs (Intel Xeon).", "HSE06 relaxation, with a search for lower states, in our DFT code, 4 runs (50 to 51 atoms): 15 to 26 s each on one H100.", "DD-RSH-CAM relaxation, with a search for lower states, in our DFT code, 3 runs (51 atoms): 19 to 28 s each on one H100.", "HSE06 single point of a reference in our DFT code (2 atoms): 17 s on 8 vCPUs (AMD EPYC).", "r²SCAN+rVV10 single point, with a search for lower states, in our DFT code, 3 runs (50 to 51 atoms): 80 to 106 s each on 8 vCPUs (AMD EPYC 9755, Intel Xeon).", "r²SCAN+rVV10 single point of a reference in our DFT code (2 atoms): 5 s on 8 vCPUs (Intel Xeon)."]}